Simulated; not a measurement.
{"formula": "HfTiSb", "space_group": "P4/nmm", "property": "relaxed structure and formation energy", "method": {"name": "r²SCAN", "program": "dft", "known_error": "On compounds other than oxides and halides in our tests, it missed measured formation enthalpies by 0.06 eV per atom and volumes by 1.6% on average. Its competing phases and elements may have used any of our builds. Put on one zero, their energies agreed within 0.13 meV per atom in nine of ten, but about one magnetic run in fifty ended in another state."}, "notes": ["A learned potential took the relaxation's first steps, and DFT finished it. No distortion of lower symmetry was looked for, except any that an order of spins or orbitals brings, so the crystal may be unstable against one.", "The values with spin–orbit coupling rest on a further run, with no atom moved. All the others leave it out.", "The hull is built from a list of measured and predicted phases of these elements, in the same method. Most of those were relaxed by a learned potential and then loosely by DFT, which in a few left the potential's cell as it was.", "In our tests the cohesive energies of 22 transition metals missed by 0.4 eV per atom on average, and a compound carries its elements' errors in proportion.", "The states at the Fermi level are averaged over about 0.1 eV.", "The formation energy is relative to hcp Hf, ω-Ti (lower in r²SCAN than its usual form) and rhombohedral Sb."], "caution": "Some of these results are doubtful; see the notes after them.", "structure": {"origin_choice": 2, "cell": {"a": 3.916, "c": 7.859}, "sites": [["Hf", "2c", 0.25, 0.25, 0.3703], ["Ti", "2a", 0.75, 0.25, 0], ["Sb", "2c", 0.25, 0.25, 0.7439]], "relaxed_in": "r²SCAN", "before_relaxation": {"source": "a calculated one from the Alexandria database", "space_group": "P4/nmm", "origin_choice": 2, "cell": {"a": 3.925, "c": 7.899}, "sites": [["Hf", "2c", 0.25, 0.25, 0.3707], ["Ti", "2a", 0.75, 0.25, 0], ["Sb", "2c", 0.25, 0.25, 0.744]]}}, "values": {"formation_energy_eV_per_atom": -0.587, "energy_above_hull_meV_per_atom": 0, "cohesive_energy_eV_per_atom": 5.12, "band_gap_eV": 0.0, "states_at_fermi_level_per_eV_per_atom": 0.6, "unenhanced_sommerfeld_coefficient_mJ_per_K2_per_mol_of_atoms": 1.43, "density_g_per_cm3": 9.59, "volume_Å3_per_atom": 20.08, "magnetic_order": "none", "list_of_orders": [{"order": "parallel spins", "energy_meV_per_magnetic_atom": -1.0}, {"order": "no moments", "energy_meV_per_magnetic_atom": 0}], "formation_energy_with_spin_orbit_eV_per_atom": -0.587, "band_gap_with_spin_orbit_eV": 0.0, "states_at_fermi_level_with_spin_orbit_per_eV_per_atom": 0.61, "dimensions_of_bonding": 3, "is_polar": false, "nearest_neighbours_Å": {"Ti–Ti": 2.77, "Ti–Sb": 2.81, "Hf–Sb": 2.91}, "neighbours": {"Hf": "5 Sb (4 at 2.91 and 1 at 2.94 Å), 4 Hf at 3.44 Å and 4 Ti at 3.51 Å", "Ti": "4 Ti at 2.77 Å, 4 Sb at 2.81 Å and 4 Hf at 3.51 Å", "Sb": "4 Ti at 2.81 Å and 5 Hf (4 at 2.91 and 1 at 2.94 Å)"}, "shortest_distances_of_other_pairs_Å": {"Sb–Sb": 3.92}, "lowest_mixture_of_other_formulas": [{"formula": "Hf3TiSb2", "space_group": "Immm", "share_of_atoms": 0.667, "formation_energy_eV_per_atom": -0.551, "structure_is_from": "Alexandria"}, {"formula": "Ti2Sb", "space_group": "Cmce", "share_of_atoms": 0.333, "formation_energy_eV_per_atom": -0.551, "structure_is_from": "our own calculations"}], "energy_above_that_mixture_meV_per_atom": -35}, "notes_on_the_results": {"notes": ["Another structure of this formula, one from OQMD in space group Pnma, lies 2 meV per atom below the crystal, which counts as a tie, and has nearly the same volume.", "This is the lowest state found from eight collinear starts. The list's distances and energies, per Ti, are from rougher runs with fewer k-points, on the structure relaxed from parallel spins. The differences below zero are too small for those runs to tell, and the lowest had no final run."]}, "run_times": {"relaxation_and_ground_state": ["The learned potential PET-MAD, first guess at the structure, which DFT may not use (6 atoms): 14 s on 4 vCPUs (AMD EPYC).", "r²SCAN single point, 11 runs: from 8 s (6 atoms, 64 k-points, spin-polarised) to 39 s (12 atoms, 196 k-points, spin-polarised, light settings) on 4 vCPUs (AMD EPYC), summing to 2.8 min.", "r²SCAN single point, 2 runs (12 atoms, spin-polarised, light settings): 15 s (200 k-points) and 22 s (192 k-points) on 16 vCPUs (AMD EPYC).", "r²SCAN relaxation (6 atoms, 294 k-points, 6 steps): 17 s on 4 vCPUs (AMD EPYC).", "r²SCAN single point with band energies (6 atoms, 384 k-points, bands at 186 k-points): 16 s on 4 vCPUs (AMD EPYC).", "r²SCAN single point with density of states (6 atoms, 144 k-points, 1,152-point k-mesh for the density of states): 11 s on 4 vCPUs (AMD EPYC).", "r²SCAN+SOC single point with density of states (6 atoms, 144 k-points, 1,152-point k-mesh for the density of states): 15 s on 16 vCPUs (AMD EPYC).", "Together these used 29 vCPU-minutes."]}}